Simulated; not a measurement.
{"series": "The I2 stacking fault on (0 0 0 1) in hcp Co(1−x)Ru(x)", "what_changes": "the composition", "about": "These values are gathered from the members' own records, and the series may have further members that aren't given here. A pair of members is compared in the methods that have both. The methods disagree on it if two put it in opposite orders, each by more than any stated margin, and it's otherwise too close to tell if one is within that margin. Signs are counted likewise. A percentage is null where the mean size is within the margin. Agreement between methods doesn't show that they're right.", "quantities": [{"quantity": "the fault's energy, in mJ/m²", "methods_and_checks": ["The changes from the pure host missed their check against six measured alloys, of Cu, Ag, Ni and Ge. All fell, as measured, but five fell too far, and the median error was 91% (19 mJ/m²). In Cu that can take the energy below zero, where the measured ones stay positive. The one semiconductor was GeSi, whose measured change is within its own error. Real alloys needn't be random."], "members": [{"member": "x = 0"}, {"member": "x = 0.083"}, {"member": "x = 0.25"}]}]}